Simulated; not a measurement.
{"formula": "Cu5Au6In", "space_group": "P2/m", "property": "optical response and colour of a metal", "method": {"name": "r²SCAN", "program": "dft", "known_error": "In our tests on 21 metals, its reflectance near 633 nm missed the measured one by 4 percentage points in the median, but by 19 to 28 in copper, TiN and AuAl₂, and in an earlier test by 38 in VN."}, "notes": ["The spectrum is that of independent particles, without local fields or spin–orbit coupling. The free electrons' damping isn't calculated, but taken as 0.1 eV. The transitions between bands are smeared by 0.1 eV, and their lifetimes, which would smooth peaks and dips, are left out.", "A reflectance is a flat surface's at normal incidence, and the colour is that of its mirror reflection in daylight. They and ε are means over polarisations. The film is free-standing and has that mean ε, and the sunlight is AM1.5G. The sphere is far smaller than the wavelength, and a value for a range is a mean over photon energy.", "r²SCAN puts the filled d bands of Cu and Au too high, so any transitions from them begin too low, in a true metal by some tenths of an eV.", "The lowest plasmon is taken as the first energy at which ε₁ rises through zero with an ε₂ under 2, or under 5 if that zero is sharp."], "values": {"unscreened_plasma_energy_of_free_electrons_eV": 7.8, "least_unscreened_plasma_energy_over_polarisations_eV": 7.58, "polarisation_of_plasmon_and_onset": "none, as they are those of the mean ε", "lowest_plasmon_eV": null, "interband_onset_eV": null, "reflectance_percent": {"450 nm": 48, "550 nm": 63, "633 nm": 80, "650 nm": 83}, "permittivity_at_633_nm": {"ε1": -11, "ε2": 5.2}, "interband_ε2": {"0.5 eV": 86, "0.75 eV": 29, "1 eV": 11, "1.25 eV": 5.6, "1.5 eV": 3.4, "2 eV": 4.7, "3 eV": 8.7, "5 eV": 4.8}, "plasmonic_quality_−ε1/ε2_at_633_nm": 2.2, "colour_CIELAB": {"L*": 84, "a*": 7, "b*": 15, "C*": 16}, "sunlight_absorbed_by_an_opaque_piece_percent": 20, "daylight_through_a_10_nm_film_percent": 47, "width_of_hyperbolic_range_eV": 0.0, "absorption_of_a_small_sphere_in_water_um2_per_um3": {"400 to 700 nm": 28, "700 to 1350 nm": 1.1}, "mean_interband_ε2_from_800_to_2500_nm": 20}, "structure": {"cell": {"a": 4.589, "b": 5.895, "c": 6.907, "beta": 100.1}, "sites": [["Cu", "1a", 0, 0, 0], ["Cu", "2m", 0.2999, 0, 0.6782], ["Cu", "2n", 0.3086, 0.5, 0.6732], ["Au", "2j", 0.5, 0.2387, 0], ["Au", "4o", 0.2025, 0.2452, 0.3513], ["In", "1b", 0, 0.5, 0]], "relaxed_in": "r²SCAN", "starting_structure": "a calculated one from the Alexandria database"}, "ground_state": {"method": "r²SCAN", "program": "dft", "energy_above_hull_meV_per_atom": 27, "magnetic_order": "none"}, "notes_on_the_results": {"notes": ["The free electrons' plasma energy is 7.80 eV (7.9 nearly perpendicular to the bc plane, 7.9 along b and 7.6 at 4° from c). The mean ε₁ first rises through zero at 7.81 eV, but with an ε₂ of 3.3 that is too damped to count as a plasmon. With such a loss a zero counts only if its width is under a fifth of its energy, and this one's width is more than that energy. The mean ε has no plasmon up to 21 eV.", "Up to 8 eV, the mean ε₂ of the transitions between bands has a local peak of 8.7 at 3.0 eV. It is already over 1 at 0.3 eV, the lowest energy that is looked at, so no onset is given.", "At 633 nm, depending on the polarisation, the reflectance runs from 78 to 83%, a contrast of 5 points.", "The absorption of a small sphere of it in water has no strong, clear peak between 0.5 and 5 eV, but rises to 82 μm² per μm³ by 5 eV. The sphere's plasmon needs ε₁ near −3.5 and a small ε₂.", "From 7.60 eV to 8 eV, the highest that is looked at, ε₁ is negative for one polarisation and positive for another, and that is the widest of several such stretches. But to count as hyperbolic it has to be larger in size than ε₂ in both, and no such range is 0.05 eV wide. Within that stretch it comes nearest at 7.89 eV, where ε is −0.10 + 3.1i at 29° from a and 0.11 + 3.4i along b."]}, "run_times": {"this_property": ["r²SCAN single point with independent-particle optics (12 atoms, 320 k-points, 56 empty bands, k·p interpolation between the k-points): 69 min on 16 vCPUs (Intel Xeon)."]}}